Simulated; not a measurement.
{"material": "amorphous SiO₂/largely crystalline HfO₂ with an oxide layer of 50% Tl and 50% Y", "family": "dipole layers between amorphous silica and largely crystalline hafnia", "design": {"dopant": "Y", "codopant": "Tl", "share": 50}, "added_cations_1e14_per_cm2": {"Tl": 3.63, "Y": 3.63}, "method": "Learned potentials made this structure. NEP89 quenched the two films, and PET-MAD relaxed them, and then, with every mass set to 25 u, melted the middle of the stack at 5000 K, held it at 3200 K for 4.5 ps, cooled it to 1400 K in 9 ps and then to 100 K, and relaxed it. r²SCAN at 500 eV (PAW, Γ point, dipole correction) then relaxed it for up to 12 steps, towards 0.12 eV/Å. Atoms tagged 0 stayed where the potentials put them, and those tagged 2 moved as one body. The undoped stacks' and crystalline oxides' values were calculated beforehand in the DFT code, with the same PAW files. A threshold shift is the vacuum step of a blank, which is the same stack with a layer of HfO₂, less this stack's.", "check_against_measurements": "This method missed its check: for six elements, differences between mean shifts were 0.32 V off, where 0.25 was allowed and predicting no change gives 0.44. That supports a large change's direction, and not its size. The other quantities are unchecked. No measured shift was compared for Tl. Measured with Y alone, in other stacks: −0.14 V for 0.1 nm of its oxide, and −0.22 V for 0.7 nm (Zheng et al., IEEE Transactions on Electron Devices, 2022).", "limits": "There is no silicon channel, gate metal or fixed charge, and the layer was put at the interface by hand. The potentials have no explicit long-range electrostatics. PET-MAD's energies favour large dipoles more than r²SCAN's do, so it probably exaggerates differences between layers. The slab's free faces can set its gap. The melt's height is fixed by an assumed volume for each oxide, which the added thickness mostly repeats.", "note": "This is one small glass. Its step scatters from glass to glass by 0.6 to 1.2 V, depending on the layer, so only the mean of many is a prediction. A state's shares are as the DFT code divides it among the atoms, and another division would give other shares.", "zero_of_the_shifts": "The blank only adds HfO₂ to HfO₂, which should shift nothing, yet its vacuum step lies 0.26 ± 0.05 V from that of the stack with no layer, for an unknown cause. So the zero of these shifts is unsure by about that much, and those from the blank were mostly more negative than the measured ones.", "threshold_shift_of_all_cells_V": {"mean": -0.823, "standard_error": 0.08, "cells": 124, "mean_from_the_stack_with_no_layer": -0.56}, "r2SCAN": {"vacuum_step_hafnia_less_silica_eV": -0.556, "slab_gap_eV": 3.771, "highest_filled_state_shares": {"Si": 0.03, "O": 0.59, "Hf": 0.0, "Tl": 0.37, "Y": 0.0}, "lowest_empty_state_shares": {"Si": 0.0, "O": 0.42, "Hf": 0.57, "Tl": 0.0, "Y": 0.0}, "threshold_shift_V": -0.952, "largest_force_left_eV_per_angstrom": 0.061, "dopants": {"Tl": {"effective_coordination_number": 4.28, "oxygen_bond_angstrom": 2.695, "share_of_its_oxygens_on_Si": 0.56, "share_of_its_oxygens_on_Hf": 0.5}, "Y": {"effective_coordination_number": 4.81, "oxygen_bond_angstrom": 2.255, "share_of_its_oxygens_on_Si": 0.6, "share_of_its_oxygens_on_Hf": 0.6}}, "Si_O_Si_bridges": 41, "oxygens_on_one_Si": 14, "O_O_bonds": 0}, "structure_from_the_learned_potentials": {"cell_angstrom": [10.5, 10.5, 29.0], "elements": "Si O O O O O O Si O Si O O Si O Si Si O O O O O O O Si O Si Si Si O Si O O Si O Si O O O Si Si O O O O O O Si Si O O O O O O Si Si O O O O O Si Si O O O O Si O Si O Si O Hf Hf O Hf Hf Hf O O Hf Hf O O Hf Hf O Hf O O O O O O O Hf O Hf Hf O O O Hf O O O O O O Hf O O Hf O O O Hf O O O Hf O O O Hf O Hf O O O O O O O Hf Hf O Hf Hf O O O O O O O Tl Y Tl O O Y O O Y Y O Tl Tl", "tags": "0001010101010001011001101010100111000001011010011110001100101100101111101222212122212212112121222111122122112211111112222221122111212121122121111111111111111111", "positions_angstrom": [[4.192, 7.309, 6.145], [10.113, 2.678, 6.821], [5.676, 0.878, 5.023], [4.003, 4.574, 12.056], [7.445, 2.252, 6.529], [3.614, 6.952, 12.452], [2.158, 2.069, 6.3], [9.563, 8.5, 13.995], [2.629, 6.923, 5.918], [9.742, 5.518, 13.56], [1.363, 6.406, 8.246], [2.159, 5.806, 10.576], [7.486, 5.762, 8.48], [6.693, 7.176, 8.366], [5.198, 10.013, 5.842], [8.54, 0.287, 9.667], [8.448, 8.192, 6.279], [7.595, 5.186, 9.957], [9.4, 6.908, 14.344], [10.499, 6.681, 5.878], [5.989, 3.708, 5.155], [3.74, 2.767, 10.244], [0.102, 7.575, 10.24], [3.377, 1.341, 7.095], [1.308, 9.312, 11.798], [1.363, 6.176, 6.618], [1.449, 9.838, 13.334], [5.959, 2.256, 5.906], [8.656, 9.503, 14.818], [1.162, 3.162, 6.981], [6.44, 9.789, 6.864], [8.738, 5.515, 12.274], [0.812, 6.171, 9.776], [9.887, 10.238, 10.387], [8.837, 1.728, 7.126], [5.156, 6.067, 5.786], [8.263, 9.516, 8.682], [6.666, 4.734, 7.526], [5.213, 7.354, 8.983], [5.288, 4.37, 16.584], [4.788, 8.552, 5.239], [5.866, 2.635, 11.785], [4.684, 6.081, 9.91], [4.737, 2.256, 7.006], [7.467, 0.75, 10.796], [1.644, 3.34, 8.537], [6.424, 5.077, 5.932], [7.396, 2.05, 11.807], [7.854, 1.666, 13.269], [1.268, 2.025, 10.749], [6.225, 3.12, 16.096], [8.926, 6.031, 7.796], [8.643, 1.626, 8.734], [3.774, 10.405, 6.512], [4.272, 2.97, 11.77], [8.81, 4.7, 10.89], [4.245, 7.67, 7.743], [7.83, 5.786, 5.431], [5.069, 8.626, 9.948], [1.404, 4.589, 6.295], [0.751, 5.205, 13.019], [10.367, 8.897, 11.156], [8.938, 6.659, 6.286], [8.978, 0.225, 6.514], [0.658, 8.76, 14.252], [2.813, 1.052, 8.593], [10.23, 4.974, 10.122], [2.321, 2.3, 9.603], [9.453, 4.297, 14.59], [3.663, 5.954, 11.192], [9.327, 8.602, 12.362], [8.029, 9.513, 7.071], [4.427, 1.081, 15.514], [9.712, 1.458, 23.55], [4.464, 9.292, 22.449], [0.965, 7.853, 23.974], [6.213, 1.456, 23.551], [1.132, 6.789, 17.716], [9.712, 6.708, 23.549], [7.954, 9.328, 20.349], [2.714, 8.175, 22.157], [7.962, 9.294, 22.452], [2.713, 6.704, 23.546], [6.435, 8.911, 18.387], [0.959, 5.412, 23.916], [0.963, 4.041, 22.448], [9.689, 5.251, 19.824], [7.958, 5.414, 23.922], [2.524, 3.499, 19.265], [1.919, 1.442, 19.319], [7.964, 2.607, 23.976], [6.456, 1.881, 19.005], [6.213, 2.927, 22.161], [6.953, 0.476, 16.846], [7.964, 7.856, 23.977], [4.462, 7.853, 23.975], [7.961, 4.044, 22.45], [1.421, 5.872, 15.918], [9.832, 8.607, 19.591], [7.448, 0.192, 18.785], [2.528, 5.554, 18.76], [2.713, 2.924, 22.155], [4.461, 2.604, 23.975], [2.695, 1.358, 14.749], [7.958, 0.165, 23.925], [9.701, 0.205, 21.965], [4.362, 8.906, 20.397], [1.704, 3.286, 14.745], [0.965, 2.603, 23.974], [2.708, 0.2, 21.964], [3.112, 6.914, 20.115], [10.149, 5.258, 17.796], [0.848, 4.053, 20.286], [5.268, 1.634, 17.205], [4.116, 0.282, 18.246], [0.527, 6.882, 19.84], [8.105, 4.142, 20.287], [0.963, 9.291, 22.448], [9.711, 8.179, 22.161], [6.208, 0.204, 21.965], [0.959, 0.162, 23.918], [4.463, 4.042, 22.448], [2.709, 5.45, 21.963], [8.284, 6.896, 19.638], [4.32, 3.453, 17.712], [6.213, 6.705, 23.55], [6.207, 5.453, 21.963], [6.454, 7.773, 19.943], [4.188, 3.794, 20.364], [1.008, 9.443, 20.316], [4.463, 0.162, 23.92], [1.421, 3.16, 17.555], [6.214, 8.178, 22.161], [2.585, 8.205, 18.588], [9.7, 5.454, 21.964], [0.296, 4.064, 16.123], [0.556, 1.292, 17.71], [9.712, 2.929, 22.161], [2.713, 1.455, 23.548], [2.878, 10.133, 19.642], [4.462, 5.411, 23.919], [4.977, 6.428, 19.814], [9.455, 0.172, 18.566], [1.649, 0.559, 16.33], [2.954, 10.031, 13.822], [8.593, 3.123, 11.269], [4.414, 5.11, 15.47], [2.684, 9.13, 9.391], [0.755, 2.821, 12.622], [4.392, 8.9, 16.489], [0.808, 0.848, 13.545], [10.236, 8.197, 17.705], [2.792, 5.462, 14.141], [3.294, 2.291, 12.867], [9.753, 2.254, 16.464], [6.093, 4.126, 19.462], [8.256, 1.117, 15.243], [6.169, 5.293, 17.58], [5.357, 8.874, 12.363], [7.739, 7.09, 16.599]]}, "structure_after_r2SCAN": {"cell_angstrom": [10.5, 10.5, 29.0], "elements": "Si O O O O O O Si O Si O O Si O Si Si O O O O O O O Si O Si Si Si O Si O O Si O Si O O O Si Si O O O O O O Si Si O O O O O O Si Si O O O O O Si Si O O O O Si O Si O Si O Hf Hf O Hf Hf Hf O O Hf Hf O O Hf Hf O Hf O O O O O O O Hf O Hf Hf O O O Hf O O O O O O Hf O O Hf O O O Hf O O O Hf O O O Hf O Hf O O O O O O O Hf Hf O Hf Hf O O O O O O O Tl Y Tl O O Y O O Y Y O Tl Tl", "tags": "0001010101010001011001101010100111000001011010011110001100101100101111101222212122212212112121222111122122112211111112222221122111212121122121111111111111111111", "positions_angstrom": [[4.192, 7.309, 6.145], [10.113, 2.678, 6.821], [5.676, 0.878, 5.023], [4.097, 4.502, 11.978], [7.445, 2.252, 6.529], [3.872, 6.87, 12.488], [2.158, 2.069, 6.3], [9.856, 8.483, 13.98], [2.629, 6.923, 5.918], [10.13, 5.454, 13.56], [1.363, 6.406, 8.246], [2.282, 5.907, 10.565], [7.486, 5.762, 8.48], [6.693, 7.176, 8.366], [5.198, 10.013, 5.842], [8.608, 0.273, 9.658], [8.448, 8.192, 6.279], [7.713, 5.286, 9.994], [9.745, 6.865, 14.291], [10.499, 6.681, 5.878], [5.989, 3.708, 5.155], [3.853, 2.762, 10.142], [0.194, 7.591, 10.249], [3.377, 1.341, 7.095], [1.466, 9.382, 11.72], [1.363, 6.176, 6.618], [1.716, 9.832, 13.27], [5.959, 2.256, 5.906], [8.996, 9.497, 14.834], [1.162, 3.162, 6.981], [6.44, 9.789, 6.864], [9.055, 5.366, 12.327], [0.901, 6.191, 9.793], [9.996, 10.232, 10.307], [8.837, 1.728, 7.126], [5.156, 6.067, 5.786], [8.263, 9.516, 8.682], [6.666, 4.734, 7.526], [5.213, 7.354, 8.983], [5.925, 4.091, 16.457], [4.788, 8.552, 5.239], [6.03, 2.629, 11.706], [4.778, 6.042, 9.884], [4.737, 2.256, 7.006], [7.581, 0.689, 10.833], [1.644, 3.34, 8.537], [6.424, 5.077, 5.932], [7.562, 2.046, 11.771], [8.102, 1.721, 13.221], [1.394, 2.061, 10.786], [6.854, 2.813, 15.983], [8.926, 6.031, 7.796], [8.643, 1.626, 8.734], [3.774, 10.405, 6.512], [4.442, 2.92, 11.653], [8.943, 4.686, 10.868], [4.245, 7.67, 7.743], [7.83, 5.786, 5.431], [5.024, 8.615, 9.95], [1.404, 4.589, 6.295], [1.139, 5.176, 13.02], [10.506, 8.939, 11.137], [8.938, 6.659, 6.286], [8.978, 0.225, 6.514], [0.961, 8.724, 14.167], [2.813, 1.052, 8.593], [10.35, 4.977, 10.09], [2.382, 2.323, 9.589], [9.941, 4.216, 14.613], [3.785, 5.937, 11.187], [9.517, 8.636, 12.371], [8.029, 9.513, 7.071], [4.904, 0.921, 15.435], [10.39, 1.26, 23.513], [5.142, 9.094, 22.412], [1.643, 7.654, 23.936], [6.89, 1.258, 23.514], [1.768, 6.634, 17.723], [10.39, 6.51, 23.512], [8.582, 9.164, 20.314], [3.392, 7.977, 22.12], [8.639, 9.096, 22.415], [3.391, 6.506, 23.509], [7.062, 8.702, 18.362], [1.637, 5.214, 23.879], [1.641, 3.843, 22.41], [10.334, 5.08, 19.817], [8.636, 5.216, 23.885], [3.155, 3.304, 19.213], [2.578, 1.239, 19.233], [8.642, 2.408, 23.939], [7.029, 1.675, 18.945], [6.891, 2.729, 22.124], [7.487, 0.268, 16.814], [8.642, 7.658, 23.94], [5.14, 7.655, 23.938], [8.639, 3.846, 22.413], [1.984, 5.742, 15.915], [10.464, 8.439, 19.581], [8.054, 0.001, 18.73], [3.181, 5.362, 18.72], [3.391, 2.726, 22.118], [5.138, 2.405, 23.938], [3.165, 1.228, 14.7], [8.636, -0.033, 23.888], [10.379, 0.007, 21.928], [5.036, 8.704, 20.36], [2.211, 3.2, 14.746], [1.643, 2.405, 23.937], [3.386, 0.002, 21.927], [3.797, 6.683, 20.079], [10.748, 5.113, 17.793], [1.513, 3.873, 20.255], [5.798, 1.372, 17.15], [4.713, -0.008, 18.148], [1.18, 6.706, 19.819], [8.759, 3.945, 20.241], [1.641, 9.093, 22.411], [10.389, 7.981, 22.124], [6.886, 0.006, 21.928], [1.637, -0.036, 23.88], [5.14, 3.844, 22.411], [3.387, 5.252, 21.926], [8.952, 6.732, 19.65], [4.942, 3.221, 17.605], [6.891, 6.507, 23.512], [6.885, 5.255, 21.926], [7.099, 7.588, 19.935], [4.838, 3.601, 20.302], [1.665, 9.254, 20.28], [5.141, -0.036, 23.883], [1.98, 3.012, 17.536], [6.892, 7.98, 22.124], [3.245, 7.995, 18.575], [10.378, 5.256, 21.927], [0.816, 3.935, 16.148], [1.117, 1.142, 17.676], [10.39, 2.731, 22.124], [3.391, 1.257, 23.511], [3.51, 9.921, 19.62], [5.14, 5.213, 23.882], [5.662, 6.214, 19.742], [10.062, 0.002, 18.547], [2.175, 0.412, 16.282], [3.262, 9.965, 13.667], [8.65, 3.112, 11.107], [5.021, 4.811, 15.345], [2.663, 9.128, 9.267], [1.137, 2.823, 12.726], [5.071, 8.639, 16.478], [1.122, 0.83, 13.596], [10.884, 8.045, 17.707], [3.293, 5.332, 14.17], [3.549, 2.166, 12.761], [10.286, 2.135, 16.458], [6.745, 3.906, 19.378], [8.622, 1.195, 15.197], [6.83, 4.997, 17.446], [5.529, 8.905, 12.326], [8.376, 6.92, 16.643]]}, "run_times": ["melt and quench of 2 cells with the learned potential PET-MAD, 64 runs (160 atoms): 2,143 to 5,660 s each on 4 vCPUs (AMD EPYC, Intel Xeon).", "r²SCAN relaxation, 124 runs (160 atoms): 97 to 1,588 s each on 16 vCPUs (AMD EPYC, Intel Xeon).", "HSE06 single point, 4 runs (160 atoms): 531 to 1,010 s each on 16 vCPUs (AMD EPYC, Intel Xeon)."]}